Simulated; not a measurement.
{"formula": "Ba5LaSe6", "space_group": "C2/m", "property": "relaxed structure and formation energy", "method": {"name": "r²SCAN+rVV10", "program": "dft"}, "notes": ["A learned potential took the relaxation's first steps, and DFT finished it. No distortion of lower symmetry was looked for, except any that an order of spins or orbitals brings, so the crystal may be unstable against one.", "The hull is built from a list of measured and predicted phases of these elements, in the same method. Most of those were relaxed by a learned potential and then loosely by DFT, which in a few left the potential's cell as it was.", "The states at the Fermi level are averaged over about 0.1 eV.", "A label such as Ba1 counts that element's sites, in the structure's order.", "The formation energy is relative to bcc Ba, double hcp La and trigonal Se.", "Our list of phases has no other structure of this formula, so none was compared."], "structure": {"cell": {"a": 7.967, "b": 13.777, "c": 7.953, "beta": 109.49}, "sites": [["Ba", "2a", 0, 0, 0], ["Ba", "4g", 0, 0.3299, 0], ["Ba", "4h", 0, 0.1659, 0.5], ["La", "2d", 0, 0.5, 0.5], ["Se", "4i", 0.2649, 0, 0.7416], ["Se", "8j", 0.2379, 0.3418, 0.739]], "relaxed_in": "r²SCAN+rVV10", "before_relaxation": {"source": "a calculated one from the Alexandria database", "space_group": "C2/m", "cell": {"a": 8.044, "b": 13.923, "c": 8.035, "beta": 109.52}, "sites": [["Ba", "2a", 0, 0, 0], ["Ba", "4g", 0, 0.3304, 0], ["Ba", "4h", 0, 0.166, 0.5], ["La", "2d", 0, 0.5, 0.5], ["Se", "4i", 0.2659, 0, 0.74], ["Se", "8j", 0.2369, 0.3425, 0.7382]]}}, "values": {"formation_energy_eV_per_atom": -2.355, "energy_above_hull_meV_per_atom": 20, "cohesive_energy_eV_per_atom": 4.99, "band_gap_eV": 0.0, "states_at_fermi_level_per_eV_per_atom": 0.24, "unenhanced_sommerfeld_coefficient_mJ_per_K2_per_mol_of_atoms": 0.58, "density_g_per_cm3": 5.24, "volume_Å3_per_atom": 34.29, "magnetic_order": "none", "dimensions_of_bonding": 3, "is_polar": false, "nearest_neighbours_Å": {"La–Se": 3.09, "Ba–Se": 3.24}, "neighbours": {"Ba1": "6 Se (4 at 3.24 and 2 at 3.40 Å) [BaSe₆ octahedron, angles 84 to 96°]", "Ba2": "6 Se (2 at 3.25, 2 at 3.26 and 2 at 3.37 Å) [BaSe₆ octahedron, angles 84 to 93°]", "Ba3": "6 Se (2 at 3.26 and 4 at 3.27 Å) [BaSe₆ octahedron, angles 84 to 93°]", "La": "6 Se (4 at 3.09 and 2 at 3.10 Å) [LaSe₆ octahedron]", "Se1": "1 La at 3.10 Å and 5 Ba (2 at 3.26, 2 at 3.27 and 1 at 3.40 Å)", "Se2": "1 La at 3.09 Å and 5 Ba at 3.24 to 3.37 Å"}, "lowest_mixture_of_other_formulas": [{"formula": "BaSe", "space_group": "Fm-3m", "share_of_atoms": 0.833, "formation_energy_eV_per_atom": -2.395, "structure_is_from": "the Materials Project"}, {"formula": "LaSe", "space_group": "Fm-3m", "share_of_atoms": 0.167, "formation_energy_eV_per_atom": -2.274, "structure_is_from": "the Materials Project"}], "energy_above_that_mixture_meV_per_atom": 20}, "notes_on_the_results": {"notes": ["Through their 6 Se, Ba1 and Ba2 each share edges with 10 Ba and 2 La, and corners with 4 Ba (Ba–Se–Ba 174°) and 2 La. Through its 6 Se, Ba3 shares edges with 9 Ba and 3 La, and corners with 6 Ba (Ba–Se–Ba 174°). Through its 6 Se, La shares edges with 12 Ba, and corners with 6 Ba.", "The relaxed crystal is itself among the listed phases, one from Alexandria.", "No lower state came from starting with parallel spins.", "Its Fermi level lies about 0.6 eV above a gap of about 2.2 eV, with 1 electron between them for every 12 atoms."], "on_the_method": {"known_error": "On compounds with a large volume per atom in our tests, it missed measured formation enthalpies by 0.06 eV per atom and volumes by 1.7% on average. Its competing phases and elements may have used any of our builds. Put on one zero, their energies agreed within 0.13 meV per atom in nine of ten, but about one magnetic run in fifty ended in another state."}}, "run_times": {"relaxation_and_ground_state": ["The learned potential PET-MAD, first guess at the structure, which DFT may not use (12 atoms): 10 s on 4 vCPUs (AMD EPYC).", "r²SCAN+rVV10 single point (12 atoms, 3×3×3 k-mesh, spin-polarised): 20 s on 4 vCPUs (AMD EPYC).", "r²SCAN+rVV10 single point, 4 runs (12 atoms): from 7 s (100 k-points, light settings) to 15 s (240 k-points) on 16 vCPUs (AMD EPYC), summing to 48 s.", "r²SCAN+rVV10 relaxation (12 atoms, 96 k-points, 5 steps): 22 s on 16 vCPUs (AMD EPYC).", "r²SCAN+rVV10 single point with band energies (12 atoms, 5×5×5 k-mesh, bands at 193 k-points): 21 s on 16 vCPUs (AMD EPYC).", "Together these used 26 vCPU-minutes."]}}